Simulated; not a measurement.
{"formula": "YCrIrO6", "space_group": "P-31c", "property": "infrared spectrum", "method": {"name": "r²SCAN+U (U = 1 eV on Cr), from the harmonic vibrations at Γ and the Born charges, with those charges from Berry phases, and with the electronic permittivity in HSE06", "program": "dft", "known_error": "In our tests of r²SCAN on 200 measured infrared and Raman lines of 41 crystals, half of the frequencies were within 1.6% and nine in ten within 7%, soft ones worst, but no intensity was compared with a measurement; none of those tests was on a magnet."}, "notes": ["In our tests HSE06's electronic permittivity was 5% below the measured one in MnO, and 7 to 25% below PBEsol+U's in four oxides.", "By symmetry, the optical modes are 3A1g + 8Eg, seen in Raman spectra alone; 5A2u + 9Eu, seen in infrared spectra alone; and 4A1u + 5A2g, seen in neither.", "Only a few kinds of bond are examined in naming a mode's motion, so it may also stretch others.", "The lines are at their harmonic, transverse frequencies. Stability away from Γ wasn't calculated. Intensities are areas, averaged over directions and for a mole of the formula as it's written. A relative one has the largest as 100, and is null where symmetry forbids the line. Brackets give the direction of the field that is absorbed. Only the main shares of the kinetic energy are given.", "The values leave out spin–orbit coupling.", "The remaining notes are on the crystal's structure and ground state.", "The magnetic orders were compared without spin–orbit coupling, which is strong on Ir, and can change which is lowest.", "r²SCAN+U can choose the wrong magnetic order, or give one to a crystal that really has none."], "caution": "The crystal's structure or ground state is in some doubt; see the notes after the results.", "values": {"infrared_active_lines": 14, "strongest_line_cm-1": 570, "its_intensity_km_per_mol": 3141, "total_intensity_km_per_mol": 10169, "highest_polar_longitudinal_frequency_cm-1": 715, "lines": [{"frequency_cm-1": 92, "symmetry": "Eg", "relative_intensity": null, "raman_active": true, "kinetic_energy": "Ir 62%, O 24%"}, {"frequency_cm-1": 118, "symmetry": "A2g", "relative_intensity": null, "raman_active": false, "kinetic_energy": "Ir 72%, O 23%"}, {"frequency_cm-1": 132, "symmetry": "Eu (⊥ c)", "relative_intensity": 2, "raman_active": false, "kinetic_energy": "Y 95%"}, {"frequency_cm-1": 142, "symmetry": "A2u (∥ c)", "relative_intensity": 18, "raman_active": false, "kinetic_energy": "Y 62%, O 33%"}, {"frequency_cm-1": 164, "symmetry": "Eu (⊥ c)", "relative_intensity": 12, "raman_active": false, "kinetic_energy": "Y 78%"}, {"frequency_cm-1": 202, "symmetry": "A2u (∥ c)", "relative_intensity": 1, "raman_active": false, "kinetic_energy": "Cr 51%, Ir 35%"}, {"frequency_cm-1": 209, "symmetry": "A2g", "relative_intensity": null, "raman_active": false, "kinetic_energy": "Cr 69%, O 16%"}, {"frequency_cm-1": 215, "symmetry": "Eu (⊥ c)", "relative_intensity": 0, "raman_active": false, "kinetic_energy": "O 85%"}, {"frequency_cm-1": 219, "symmetry": "A1u", "relative_intensity": null, "raman_active": false, "kinetic_energy": "Y 96%"}, {"frequency_cm-1": 245, "symmetry": "Eg", "relative_intensity": null, "raman_active": true, "kinetic_energy": "O 71%, Cr 20%"}, {"frequency_cm-1": 286, "symmetry": "A2u (∥ c)", "relative_intensity": 7, "raman_active": false, "kinetic_energy": "O 70%, Y 16%"}, {"frequency_cm-1": 304, "symmetry": "Eu (⊥ c)", "relative_intensity": 10, "raman_active": false, "kinetic_energy": "O 68%, Ir 21%"}, {"frequency_cm-1": 319, "symmetry": "A2g", "relative_intensity": null, "raman_active": false, "kinetic_energy": "O 85%"}, {"frequency_cm-1": 320, "symmetry": "Eg", "relative_intensity": null, "raman_active": true, "kinetic_energy": "O 64%, Ir 20%, Cr 16%"}, {"frequency_cm-1": 335, "symmetry": "Eu (⊥ c)", "relative_intensity": 13, "raman_active": false, "kinetic_energy": "O 49%, Cr 46%"}, {"frequency_cm-1": 348, "symmetry": "A1u", "relative_intensity": null, "raman_active": false, "kinetic_energy": "O 100%"}, {"frequency_cm-1": 349, "symmetry": "Eg", "relative_intensity": null, "raman_active": true, "kinetic_energy": "O 69%, Cr 31%"}, {"frequency_cm-1": 379, "symmetry": "A1g", "relative_intensity": null, "raman_active": true, "kinetic_energy": "O 100%"}, {"frequency_cm-1": 456, "symmetry": "A2u (∥ c)", "relative_intensity": 26, "raman_active": false, "kinetic_energy": "O 74%, Cr 24%", "motion": "stretches Cr–O"}, {"frequency_cm-1": 460, "symmetry": "Eu (⊥ c)", "relative_intensity": 73, "raman_active": false, "kinetic_energy": "O 91%", "motion": "stretches Cr–O"}, {"frequency_cm-1": 476, "symmetry": "Eg", "relative_intensity": null, "raman_active": true, "kinetic_energy": "O 94%", "motion": "stretches Cr–O"}, {"frequency_cm-1": 483, "symmetry": "A2g", "relative_intensity": null, "raman_active": false, "kinetic_energy": "O 90%", "motion": "stretches Cr–O"}, {"frequency_cm-1": 486, "symmetry": "Eu (⊥ c)", "relative_intensity": 10, "raman_active": false, "kinetic_energy": "O 84%", "motion": "stretches Cr–O"}, {"frequency_cm-1": 503, "symmetry": "Eg", "relative_intensity": null, "raman_active": true, "kinetic_energy": "O 87%", "motion": "stretches Cr–O"}, {"frequency_cm-1": 528, "symmetry": "A1g", "relative_intensity": null, "raman_active": true, "kinetic_energy": "O 100%", "motion": "stretches Cr–O"}, {"frequency_cm-1": 528, "symmetry": "A1u", "relative_intensity": null, "raman_active": false, "kinetic_energy": "O 98%", "motion": "stretches Cr–O"}, {"frequency_cm-1": 564, "symmetry": "A2u (∥ c)", "relative_intensity": 43, "raman_active": false, "kinetic_energy": "O 88%", "motion": "stretches Ir–O"}, {"frequency_cm-1": 570, "symmetry": "Eu (⊥ c)", "relative_intensity": 100, "raman_active": false, "kinetic_energy": "O 95%", "motion": "stretches Ir–O"}, {"frequency_cm-1": 585, "symmetry": "Eu (⊥ c)", "relative_intensity": 8, "raman_active": false, "kinetic_energy": "O 97%", "motion": "stretches Ir–O"}, {"frequency_cm-1": 599, "symmetry": "Eg", "relative_intensity": null, "raman_active": true, "kinetic_energy": "O 92%", "motion": "stretches Ir–O"}, {"frequency_cm-1": 600, "symmetry": "Eg", "relative_intensity": null, "raman_active": true, "kinetic_energy": "O 99%", "motion": "stretches Ir–O"}, {"frequency_cm-1": 686, "symmetry": "A1u", "relative_intensity": null, "raman_active": false, "kinetic_energy": "O 99%", "motion": "stretches Ir–O"}, {"frequency_cm-1": 711, "symmetry": "A2g", "relative_intensity": null, "raman_active": false, "kinetic_energy": "O 86%", "motion": "stretches Ir–O"}, {"frequency_cm-1": 717, "symmetry": "A1g", "relative_intensity": null, "raman_active": true, "kinetic_energy": "O 100%", "motion": "stretches Ir–O"}]}, "structure": {"cell": {"a": 5.083, "c": 9.688}, "sites": [["Y", "2b", 0, 0, 0], ["Cr", "2c", "1/3", "2/3", 0.25], ["Ir", "2d", "2/3", "1/3", 0.25], ["O", "12i", 0.0027, 0.3631, 0.6405]], "relaxed_in": "r²SCAN+U (U = 1 eV on Cr)", "starting_structure": "a calculated one from the Open Quantum Materials Database"}, "ground_state": {"method": "r²SCAN+U", "program": "dft", "energy_above_hull_meV_per_atom": 46, "magnetic_order": "antiferromagnetic"}, "notes_on_the_results": {"notes": ["The Born charges, as means over directions and each element's atoms, are 4.60 for Y, 3.10 for Cr, 6.16 for Ir and −2.31 for O. A line's dipole needn't follow from the mean Born charges, since their principal values run from 3.72 to 6.36 for Y, from 2.24 to 3.53 for Cr and from −3.89 to −1.06 for O.", "The remaining notes are on the crystal's structure and ground state.", "The crystal has moments on Ir, which has no U, and in our tests on such compounds the gap in r²SCAN+U was typically a third of HSE06's."]}, "run_times": {"this_property": ["r²SCAN+U finite-difference Γ-point phonons with their ground state (18 atoms, 256 k-points, spin-polarised): 4.8 min on 16 vCPUs (AMD EPYC).", "r²SCAN+U single point with Berry-phase polarisation, 10 runs (18 atoms, 256 k-points, spin-polarised): 8 s to 2.0 min each on 16 vCPUs, summing to 12 min.", "HSE06 single point (18 atoms, 48 k-points, spin-polarised): 75 s on 16 vCPUs (Intel Xeon).", "HSE06 DFPT permittivity and Born charges with their ground state (18 atoms, 48 k-points, further k-points of its own for the field's response, spin-polarised): 5.3 min on 32 vCPUs (Intel Xeon).", "Together these used 7.6 vCPU-hours."]}}